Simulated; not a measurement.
{"formula": "Ba2GeS4", "space_group": "P2_1/m", "property": "electronic permittivity and Born charges", "method": {"name": "HSE06 perturbation theory, with the ions held, on the structure from r²SCAN+rVV10", "program": "dft", "known_error": "In our tests of HSE06 on 19 crystals without moments, the electronic permittivity was typically 2% from the measured one, and at worst 35% too low."}, "notes": ["The indices and the reflectance, at normal incidence, hold well below the gap and above the vibrations, and the polarisability is by Clausius and Mossotti's relation. A single permittivity is a mean over directions, and the single index and the reflectance follow from the mean electronic permittivity. The principal indices are listed lowest first, and the birefringence is their spread.", "Tensors have x along a and y in the plane of a and b, and a Born tensor is that of the atom at its site's listed position, with a row for each direction of the field. An element's sites are numbered in the structure's order.", "The structure's stability wasn't tested in HSE06.", "The remaining notes are on the crystal's structure and ground state.", "The gap in r²SCAN+rVV10 is typically 20 to 30% too narrow, by our tests."], "values": {"electronic_permittivity": 4.57, "refractive_index": 2.14, "principal_refractive_indices": [2.114, 2.141, 2.157], "birefringence": 0.043, "reflectance_below_the_gap": 0.131, "electronic_polarisability_Å3_per_formula_unit": 24.8, "electronic_permittivity_tensor": [[4.52, 0, -0.08], [0, 4.58, 0], [-0.08, 0, 4.6]], "born_charges_e": [{"site": "Ba1", "mean": 2.53, "tensor": [[2.78, 0, -0.21], [0, 2.47, 0], [-0.03, 0, 2.33]]}, {"site": "Ba2", "mean": 2.87, "tensor": [[2.62, 0, 0.04], [0, 2.7, 0], [-0.14, 0, 3.3]]}, {"site": "Ge", "mean": 2.48, "tensor": [[2.5, 0, -0.16], [0, 2.38, 0], [-0.14, 0, 2.57]]}, {"site": "S1", "mean": -2.08, "tensor": [[-2.56, 0, 0.63], [0, -1.64, 0], [0.64, 0, -2.03]]}, {"site": "S2", "mean": -2.02, "tensor": [[-1.85, 0, -0.28], [0, -1.62, 0], [-0.37, 0, -2.59]]}, {"site": "S3", "mean": -1.89, "tensor": [[-1.75, 0.03, -0.01], [0.08, -2.14, 0.07], [0.02, 0.01, -1.78]]}]}, "structure": {"cell": {"a": 6.7, "b": 6.789, "c": 8.904, "beta": 109.34}, "sites": [["Ba", "2e", 0.208, 0.25, 0.0417], ["Ba", "2e", 0.2944, 0.25, 0.5795], ["Ge", "2e", 0.7954, 0.25, 0.2143], ["S", "2e", 0.5838, 0.25, 0.3594], ["S", "2e", 0.6386, 0.25, 0.951], ["S", "4f", -0.008, 0.0061, 0.7241]], "relaxed_in": "r²SCAN+rVV10", "starting_structure": "a calculated one from the Open Quantum Materials Database"}, "ground_state": {"method": "r²SCAN+rVV10", "program": "dft", "energy_above_hull_meV_per_atom": 0, "magnetic_order": "none"}, "run_times": {"this_property": ["HSE06 single point (14 atoms, 18 k-points): 17 s on 16 vCPUs (Intel Xeon).", "HSE06 DFPT permittivity and Born charges with their ground state (14 atoms, 18 k-points, further k-points of its own for the field's response): 3.9 min on 32 vCPUs (Intel Xeon).", "Together these used 2.2 vCPU-hours."]}}